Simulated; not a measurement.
{"material": "In(101) on Sr-ended SrZrO₃(101) (orthorhombic perovskite structure)", "family": "metal films on oxides and halides", "design": {"metal": "In(101)", "substrate": "SrZrO3(101):Sr"}, "interface": "In(101) on Sr-ended SrZrO₃(101) (orthorhombic perovskite structure)", "metal_structure": "body-centred tetragonal", "model": "A clean film on a clean face, at 0 K. It is strained to a common cell with at least six of its atoms to a layer, and never to a smaller one or a multiple of that, even where the two lattices match, so it usually meets the face at many different sites. The work of adhesion is the work to part them, or twice the metal's surface energy if that is less. The contact angle follows from it by the Young–Dupré equation.", "method": "r²SCAN+rVV10 with PAW at 450 eV, in the DFT code. The learned potential PET-MAD searched for the face's reconstruction and the film's placing, and DFT relaxed the lowest that it found, with the ceramic's lower half held and the film's outer layers rigid. There is no dipole correction. Each material's crystal and surface energy, and an insulator's band edges, were calculated once beforehand, and aren't among this design's timed runs.", "check_against_measurements": {"summary": "The work of adhesion was compared with published wetting, mostly read at second hand (Harding 1970, Ogino 1973, Li 1992, Gladkikh 2015, and others). Nearly all is of liquid drops, whose works were divided by 0.78, the median ratio of the liquids' measured tensions to the calculated surface energies. On 46 pairs, changes were 0.73 J/m² off, against 0.84 for predicting none, but changes of substrate alone were no better than predicting none, and Fe, Co and Ni on silica came out about 1 J/m² too low. So the least change is supported only for a change of metal. A single contact angle, fitted to all pairs, does better, at 0.60. Pairs that reacted in the laboratory were left out, though some are allowed here, such as Ti on MgO. The angle was not scored, and the height and the barrier are unchecked. Three pairs that were found later, on Y₂O₃ and BaTiO₃, were missed by 0.4 to 0.6 J/m², and leave those figures nearly as they are. Only 16 of the listed crystals were compared, so the rest are unchecked, as are films of Sb, Bi and compounds.", "properties": {"work of adhesion": {"bar": "missed, with an error in a change of 0.73 J/m² where at most 0.45 was allowed, and 73% of signs right where 80% were needed", "least_change_taken_as_resolved": "0.8 J/m²"}}, "failed": {"a work of adhesion's change between two substrates": "an error in a change of 0.68 J/m², against a bar of 0.45 and 0.60 for predicting no change"}}, "known_limit": "The work to part is the strained film's, while the metal's surface energy is the unstrained one. The contact angle, the cap on the work of adhesion and any interface energy therefore mix the two, and may be biased where the strain changes the film's area by over 5%, as it does in this cell. The size of that bias wasn't calculated.", "warnings": ["This face's ending names its highest atoms, or an ionic crystal's highest cation, which needn't make up its whole outer plane."], "caution": "Some of these results are doubtful; see the notes after them.", "work_of_adhesion_J_per_m2": 0.77, "work_to_part_J_per_m2": 0.77, "work_to_part_before_sides_relax_J_per_m2": 0.99, "work_to_part_by_PET_MAD_J_per_m2": 0.57, "given_back_as_sides_relax_J_per_m2": {"film": 0.19, "ceramic": 0.04}, "contact_angle_degrees": 61, "metal_surface_energy_J_per_m2": 0.52, "ceramic_surface_energy_mean_of_both_faces_J_per_m2": 1.44, "first_layer_above_highest_ceramic_atom_angstrom": 2.76, "first_layer_to_nearest_ceramic_atom": {"In–Sr": {"least_angstrom": 3.37, "mean_angstrom": 3.49, "film_atoms": 15, "film_atoms_near_the_least": 15, "near_means_within_angstrom": 0.35}, "In–O": {"least_angstrom": 2.33, "mean_angstrom": 3.23, "film_atoms": 15, "film_atoms_near_the_least": 8, "near_means_within_angstrom": 0.35}, "In–Zr": {"least_angstrom": 4.31, "mean_angstrom": 5.09, "film_atoms": 15, "film_atoms_near_the_least": 8, "near_means_within_angstrom": 0.35}}, "in_the_top_angstrom_of_a_cell_of_the_bare_face": "4 O and 4 Sr", "area_angstrom2": 134.3, "film_principal_strains": [-0.0067, -0.051], "angle_as_laid_between_film_shortest_in_plane_bond_and_face_shortest_repeat_degrees": 30.9, "k_mesh": [2, 2, 1], "electron_barrier_with_HSE06_edges_eV": 1.52, "ceramic_HSE06_gap_on_its_mesh_eV": 5.34, "barrier_range_over_the_middle_atoms_eV": 0.73, "barrier_definition": "The bulk's HSE06 conduction edge, lined up on the electrostatic potential at the slab's middle atoms, less the slab's r²SCAN+rVV10 Fermi level. The range is the span of those atoms' line-ups. That span is between single sites of a thin, relaxed slab, and isn't the mean's error. In 173 test designs the innermost atoms alone moved the mean by at most about 0.25 eV.", "bulk_HSE06_and_r2SCAN_edges_seconds_on_16_CPUs": 61, "crystals": ["SrZrO₃ is indexed in Pnma, with a = 5.824 Å, b = 8.187 Å, c = 5.776 Å, as DFT relaxed it. It started from the Crystallography Open Database's entry 1528398, which PET-MAD relaxed first."], "structure_relaxed_by_PET_MAD": {"cell_angstrom": [[8.203, -8.187, 0.0], [8.203, 8.187, 0.0], [0.0, 0.0, 28.896]], "elements": ["Sr", "Sr", "Sr", "Sr", "O", "O", "O", "O", "O", "O", "O", "O", "Sr", "Sr", "Sr", "Sr", "O", "O", "O", "O", "O", "O", "O", "O", "Zr", "Zr", "Zr", "Zr", "Zr", "Zr", "Zr", "Zr", "O", "O", "O", "O", "O", "O", "O", "O", "Sr", "Sr", "Sr", "Sr", "O", "O", "O", "O", "O", "O", "O", "O", "Sr", "Sr", "Sr", "Sr", "O", "O", "O", "O", "O", "O", "O", "O", "Zr", "Zr", "Zr", "Zr", "Zr", "Zr", "Zr", "Zr", "O", "O", "O", "O", "O", "O", "O", "O", "In", "In", "In", "In", "In", "In", "In", "In", "In", "In", "In", "In", "In", "In", "In", "In", "In", "In", "In", "In", "In", "In", "In", "In", "In", "In", "In", "In", "In", "In", "In", "In", "In", "In", "In", "In", "In", "In", "In", "In", "In", "In", "In", "In", "In", "In", "In", "In", "In", "In", "In", "In", "In", "In", "In", "In", "In", "In", "In", "In"], "positions_angstrom": [[6.203, 2.047, 11.982], [6.214, -6.151, 11.978], [10.056, -6.114, 12.018], [10.073, 2.028, 12.004], [12.541, -3.774, 12.042], [4.375, -3.762, 12.028], [12.537, -0.319, 12.043], [4.393, -0.329, 12.022], [8.042, 3.745, 12.059], [8.025, -4.431, 12.05], [8.031, 0.336, 12.046], [8.049, -7.844, 12.064], [10.474, -2.04, 11.809], [2.367, -2.036, 11.882], [6.253, 6.141, 11.872], [6.278, -2.044, 11.768], [8.462, -2.047, 10.384], [8.504, 6.141, 10.442], [10.309, -4.411, 10.256], [10.314, 3.754, 10.26], [2.113, 0.341, 10.269], [10.311, 0.312, 10.255], [4.526, 2.056, 10.179], [12.724, 2.042, 10.184], [8.263, -0.004, 9.995], [0.079, -0.026, 10.015], [8.264, -4.087, 9.998], [8.278, 4.12, 10.013], [12.365, -0.011, 9.995], [4.161, -0.004, 10.004], [4.161, 4.107, 9.997], [4.157, -4.085, 9.999], [11.971, -2.046, 9.726], [3.769, -2.046, 9.731], [6.22, 4.429, 9.78], [6.215, -3.784, 9.736], [14.424, -0.332, 9.782], [6.218, -0.306, 9.732], [8.019, 2.055, 9.663], [8.012, -6.149, 9.672], [10.238, -6.141, 8.07], [10.238, 2.047, 8.07], [6.082, 2.047, 8.014], [14.284, 2.047, 8.014], [8.586, -3.769, 7.916], [8.586, 4.418, 7.916], [8.586, -0.325, 7.916], [0.383, -0.325, 7.916], [3.889, 3.769, 7.914], [12.092, 3.769, 7.914], [3.889, 0.325, 7.914], [12.092, 0.325, 7.914], [6.393, 6.141, 7.815], [6.393, -2.047, 7.815], [10.456, -2.051, 7.576], [2.253, -2.051, 7.576], [12.546, -2.051, 6.148], [4.343, -2.051, 6.148], [6.255, 3.98, 6.286], [6.255, -4.208, 6.286], [6.254, 0.106, 6.282], [14.457, 0.106, 6.282], [8.42, -6.143, 6.198], [8.42, 2.044, 6.198], [12.399, 0.063, 5.964], [4.196, 0.063, 5.964], [8.329, -0.016, 5.985], [0.126, -0.016, 5.985], [8.323, -4.082, 5.985], [8.323, 4.106, 5.985], [4.192, 4.021, 5.963], [4.192, -4.167, 5.963], [8.1, 6.135, 5.69], [8.1, -2.052, 5.69], [10.363, -3.95, 5.731], [10.363, 4.238, 5.731], [10.367, -0.163, 5.724], [2.164, -0.163, 5.724], [4.224, 2.042, 5.5], [12.426, 2.042, 5.5], [8.265, 4.065, 14.335], [10.686, 2.415, 15.319], [14.288, 1.802, 15.46], [6.028, 2.307, 15.436], [7.92, 0.028, 14.384], [12.208, -0.154, 14.317], [14.417, -2.027, 15.367], [2.61, 1.57, 15.316], [4.74, -0.453, 14.411], [9.942, -2.043, 15.184], [12.184, -3.929, 14.312], [8.301, 8.213, 14.349], [10.414, 6.1, 15.311], [12.864, 4.465, 14.375], [7.845, -4.031, 14.386], [10.296, 4.3, 17.869], [12.992, 2.793, 17.996], [15.816, 0.916, 17.961], [7.664, 2.558, 17.97], [10.337, 0.91, 17.898], [13.032, -0.573, 17.86], [7.606, 5.8, 17.972], [4.816, 0.929, 17.898], [7.612, -0.684, 17.76], [10.374, -2.31, 17.999], [4.829, 4.258, 17.847], [10.264, 7.601, 17.916], [4.898, -2.224, 17.767], [7.588, -3.932, 17.698], [10.263, -5.463, 17.974], [9.115, 6.357, 20.697], [11.849, 4.72, 20.697], [14.583, 3.082, 20.697], [6.38, 4.72, 20.697], [9.115, 3.082, 20.697], [11.849, 1.445, 20.697], [14.583, -0.193, 20.697], [3.646, 3.082, 20.697], [6.38, 1.445, 20.697], [9.115, -0.193, 20.697], [11.849, -1.83, 20.697], [9.115, 9.632, 20.697], [3.646, -0.193, 20.697], [6.38, -1.83, 20.697], [9.115, -3.468, 20.697], [8.292, 4.561, 23.396], [11.026, 2.923, 23.396], [13.76, 1.286, 23.396], [5.558, 2.923, 23.396], [8.292, 1.286, 23.396], [11.026, -0.352, 23.396], [5.558, 6.198, 23.396], [2.823, 1.286, 23.396], [5.558, -0.352, 23.396], [8.292, -1.989, 23.396], [11.026, -3.627, 23.396], [8.292, 7.836, 23.396], [11.026, 6.198, 23.396], [13.76, 4.561, 23.396], [8.292, -5.264, 23.396]]}, "structure_relaxed_by_DFT": {"cell_angstrom": [[8.203, -8.187, 0.0], [8.203, 8.187, 0.0], [0.0, 0.0, 28.896]], "elements": ["Sr", "Sr", "Sr", "Sr", "O", "O", "O", "O", "O", "O", "O", "O", "Sr", "Sr", "Sr", "Sr", "O", "O", "O", "O", "O", "O", "O", "O", "Zr", "Zr", "Zr", "Zr", "Zr", "Zr", "Zr", "Zr", "O", "O", "O", "O", "O", "O", "O", "O", "Sr", "Sr", "Sr", "Sr", "O", "O", "O", "O", "O", "O", "O", "O", "Sr", "Sr", "Sr", "Sr", "O", "O", "O", "O", "O", "O", "O", "O", "Zr", "Zr", "Zr", "Zr", "Zr", "Zr", "Zr", "Zr", "O", "O", "O", "O", "O", "O", "O", "O", "In", "In", "In", "In", "In", "In", "In", "In", "In", "In", "In", "In", "In", "In", "In", "In", "In", "In", "In", "In", "In", "In", "In", "In", "In", "In", "In", "In", "In", "In", "In", "In", "In", "In", "In", "In", "In", "In", "In", "In", "In", "In", "In", "In", "In", "In", "In", "In", "In", "In", "In", "In", "In", "In", "In", "In", "In", "In", "In", "In"], "positions_angstrom": [[6.168, 2.041, 12.012], [6.177, -6.15, 12.007], [9.987, -6.106, 12.039], [9.998, 2.014, 12.025], [12.572, -3.76, 12.02], [4.389, -3.736, 12.012], [12.571, -0.337, 12.023], [4.411, -0.352, 12.008], [8.007, 3.729, 12.044], [7.995, -4.446, 12.032], [7.995, 0.34, 12.034], [8.009, -7.832, 12.047], [10.508, -2.043, 11.784], [2.384, -2.033, 11.876], [6.256, 6.139, 11.87], [6.296, -2.045, 11.758], [8.475, -2.048, 10.376], [8.513, 6.14, 10.443], [10.311, -4.408, 10.269], [10.312, 3.746, 10.274], [2.112, 0.345, 10.286], [10.312, 0.31, 10.267], [4.539, 2.052, 10.169], [12.735, 2.043, 10.174], [8.259, -0.004, 10.002], [0.073, -0.024, 10.021], [8.259, -4.091, 10.004], [8.274, 4.116, 10.019], [12.372, -0.011, 9.998], [4.161, -0.006, 10.007], [4.168, 4.104, 9.998], [4.157, -4.085, 10.004], [11.978, -2.047, 9.698], [3.764, -2.046, 9.707], [6.224, 4.429, 9.749], [6.214, -3.78, 9.718], [14.427, -0.333, 9.751], [6.217, -0.315, 9.712], [8.031, 2.052, 9.65], [8.03, -6.149, 9.649], [10.238, -6.141, 8.07], [10.238, 2.047, 8.07], [6.082, 2.047, 8.014], [14.284, 2.047, 8.014], [8.586, -3.769, 7.916], [8.586, 4.418, 7.916], [8.586, -0.325, 7.916], [0.383, -0.325, 7.916], [3.889, 3.769, 7.914], [12.092, 3.769, 7.914], [3.889, 0.325, 7.914], [12.092, 0.325, 7.914], [6.393, 6.141, 7.815], [6.393, -2.047, 7.815], [10.456, -2.051, 7.576], [2.253, -2.051, 7.576], [12.546, -2.051, 6.148], [4.343, -2.051, 6.148], [6.255, 3.98, 6.286], [6.255, -4.208, 6.286], [6.254, 0.106, 6.282], [14.457, 0.106, 6.282], [8.42, -6.143, 6.198], [8.42, 2.044, 6.198], [12.399, 0.063, 5.964], [4.196, 0.063, 5.964], [8.329, -0.016, 5.985], [0.126, -0.016, 5.985], [8.323, -4.082, 5.985], [8.323, 4.106, 5.985], [4.192, 4.021, 5.963], [4.192, -4.167, 5.963], [8.1, 6.135, 5.69], [8.1, -2.052, 5.69], [10.363, -3.95, 5.731], [10.363, 4.238, 5.731], [10.367, -0.163, 5.724], [2.164, -0.163, 5.724], [4.224, 2.042, 5.5], [12.426, 2.042, 5.5], [8.248, 4.114, 14.329], [10.744, 2.527, 15.31], [14.323, 1.783, 15.435], [6.046, 2.347, 15.434], [7.809, -0.053, 14.433], [12.171, -0.116, 14.318], [14.324, -2.059, 15.354], [2.645, 1.426, 15.297], [4.779, -0.506, 14.408], [9.922, -2.027, 15.104], [12.12, -3.986, 14.301], [8.27, 8.143, 14.345], [10.425, 6.09, 15.297], [12.908, 4.521, 14.368], [7.775, -3.971, 14.425], [10.322, 4.342, 17.88], [12.986, 2.78, 17.968], [15.835, 0.929, 17.942], [7.682, 2.632, 17.962], [10.296, 0.906, 17.84], [13.004, -0.547, 17.849], [7.609, 5.863, 17.929], [4.855, 0.907, 17.893], [7.609, -0.653, 17.72], [10.338, -2.302, 17.943], [4.818, 4.278, 17.833], [10.31, 7.642, 17.902], [4.914, -2.247, 17.709], [7.575, -3.914, 17.699], [10.259, -5.419, 17.907], [9.124, 6.346, 20.676], [11.858, 4.708, 20.676], [14.593, 3.071, 20.676], [6.39, 4.708, 20.676], [9.124, 3.071, 20.676], [11.858, 1.434, 20.676], [14.593, -0.204, 20.676], [3.656, 3.071, 20.676], [6.39, 1.434, 20.676], [9.124, -0.204, 20.676], [11.858, -1.842, 20.676], [9.124, 9.621, 20.676], [3.656, -0.204, 20.676], [6.39, -1.842, 20.676], [9.124, -3.479, 20.676], [8.301, 4.549, 23.375], [11.036, 2.912, 23.375], [13.77, 1.274, 23.375], [5.567, 2.912, 23.375], [8.301, 1.274, 23.375], [11.036, -0.363, 23.375], [5.567, 6.187, 23.375], [2.833, 1.274, 23.375], [5.567, -0.363, 23.375], [8.301, -2.001, 23.375], [11.036, -3.638, 23.375], [8.301, 7.824, 23.375], [11.036, 6.187, 23.375], [13.77, 4.549, 23.375], [8.301, -5.276, 23.375]]}, "notes_on_the_results": {"warnings": ["The first layer's atoms have moved sideways against one another by 0.9 Å in rms, so that layer has turned or rearranged under the rest of the film, and the results are for that structure. In PET-MAD this placing takes 0.57 J/m² to part, against a median of 0.55 for all 16."]}, "run_times": ["search of a film's placings with PET-MAD (140 atoms): 145 s on 16 vCPUs (AMD EPYC).", "r²SCAN+rVV10 relaxation of a slab, 5 runs (60 to 140 atoms): 46 to 530 s each on 16 vCPUs (AMD EPYC).", "r²SCAN+rVV10 levels of a slab (140 atoms): 102 s on 16 vCPUs (AMD EPYC)."]}